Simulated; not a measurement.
{"formula": "Na6MnO4", "space_group": "P6_3mc", "property": "dielectric response", "method": {"name": "r²SCAN+U (U = 1.7 eV on Mn) finite displacements for the vibrations and the Born charges, by forces and Berry phases, and HSE06 perturbation theory for the electronic permittivity, at 0 K, in its magnetic order", "program": "dft", "known_error": "In our tests of this method on magnetic insulators in which HSE06 gave a value, most of them with a U, the electronic permittivity was typically 5% from the measured one (12 crystals, whose mean errors reached 10%), and the static one typically 7% (15, many measured at room temperature, whose mean errors reached 21%)."}, "notes": ["Perturbation theory here doesn't take r²SCAN with spin, so the electronic permittivity is HSE06's, on the same structure.", "The indices and the reflectance, at normal incidence, hold well below the gap and above the vibrations, and the polarisability is by Clausius and Mossotti's relation. A single permittivity is a mean over directions, and the single index and the reflectance follow from the mean electronic permittivity. The principal indices are listed lowest first, and the birefringence is their spread.", "Tensors have x along a and y in the plane of a and b, and a Born tensor is that of the atom at its site's listed position, with a row for each direction of the field. An element's sites are numbered in the structure's order.", "The listed frequencies are harmonic, at Γ and transverse, with each degenerate set given once. Stability away from Γ wasn't calculated.", "The static permittivity is for a cell that keeps its shape, so it leaves out any part from a piezoelectric strain.", "The remaining notes are on the crystal's structure and ground state.", "In our tests on oxides of divalent Mn or Ni, the gap in r²SCAN with a U was mostly too narrow, by up to 1.8 eV.", "r²SCAN+U can choose the wrong magnetic order, or give one to a crystal that really has none."], "caution": "Some of these results are doubtful; see the notes after them.", "values": {"static_permittivity": 8.99, "electronic_permittivity": 2.94, "ionic_permittivity": 6.04, "refractive_index": 1.72, "principal_refractive_indices": [1.701, 1.723, 1.723], "birefringence": 0.022, "reflectance_below_the_gap": 0.069, "electronic_polarisability_Å3_per_formula_unit": 13.9, "static_permittivity_tensor": [[9.48, 0, 0], [0, 9.48, 0], [0, 0, 8.0]], "electronic_permittivity_tensor": [[2.97, 0, 0], [0, 2.97, 0], [0, 0, 2.89]], "born_charges_e": [{"site": "Na1", "mean": 0.98, "tensor": [[0.98, 0.02, -0.02], [0.02, 1.0, 0.01], [-0.07, 0.04, 0.95]]}, {"site": "Na2", "mean": 0.96, "tensor": [[1.01, -0.13, -0.07], [-0.13, 0.86, 0.04], [-0.06, 0.03, 1.0]]}, {"site": "Mn", "mean": 1.7, "tensor": [[1.67, 0, 0], [0, 1.67, 0], [0, 0, 1.76]]}, {"site": "O1", "mean": -1.86, "tensor": [[-1.57, 0, 0], [0, -1.57, 0], [0, 0, -2.44]]}, {"site": "O2", "mean": -1.88, "tensor": [[-2.06, 0.18, -0.2], [0.18, -1.85, 0.12], [-0.12, 0.07, -1.72]]}], "infrared_active_frequencies_cm-1": [122, 143, 159, 173, 201, 202, 228, 243, 254, 261, 266, 286, 286, 322, 442, 481, 516], "permittivity_that_each_adds": [0.79, 0.5, 0.03, 0.0, 0.95, 0.5, 0.02, 0.19, 1.16, 0.07, 0.82, 0.15, 0.03, 0.23, 0.43, 0.16, 0.03], "other_optical_frequencies_cm-1": [92, 93, 105, 115, 130, 134, 146, 155, 173, 181, 229, 232, 233, 244, 269, 277, 282, 285, 288, 308, 315, 364, 418, 472, 527], "highest_polar_longitudinal_frequency_cm-1": 562}, "structure": {"cell": {"a": 7.636, "c": 5.867}, "sites": [["Na", "6c", 0.1401, 0.8599, 0], ["Na", "6c", 0.4616, 0.5384, 0.3316], ["Mn", "2b", "1/3", "2/3", 0.7262], ["O", "2b", "1/3", "2/3", 0.0697], ["O", "6c", 0.1869, 0.8131, 0.6088]], "relaxed_in": "r²SCAN+U (U = 1.7 eV on Mn)", "starting_structure": "a calculated one from the Materials Project"}, "ground_state": {"method": "r²SCAN+U", "program": "dft", "energy_above_hull_meV_per_atom": 14, "magnetic_order": "ferromagnetic", "kind_of_order_is_decided_in_this_method": false}, "notes_on_the_results": {"notes": ["Of the 6.04 that the ions add to the mean permittivity, 1.16 comes from the vibration at 254 cm⁻¹ (kinetic energy 57% Na and 37% O), 0.95 from that at 201 cm⁻¹ (67% Na and 32% O) and 0.82 from that at 266 cm⁻¹ (65% Na and 35% O). The lowest vibration that adds 0.1 or more is at 122 cm⁻¹ (89% Na), and adds 0.79. The polar vibrations' mean frequency, weighted by what each adds and taken over inverse squares, is 197 cm⁻¹.", "The lowest optical vibration's kinetic energy is 65% Na and 31% O, and the highest one's 94% O.", "Where the gap without exact exchange is narrow or closed, as it is here, HSE06's electronic permittivity can be far off.", "For comparison, the crystal was relaxed again and calculated wholly in PBEsol, with a U of 3.9 eV on Mn. Its volume there is 1.3% larger. Its gap on the k-mesh is then 0.83 eV. That gives a mean electronic permittivity of 3.72 and a static one of 10.5, with the lowest vibration at 82 cm⁻¹. That relaxation, and any run in PBEsol with phonons or Berry phases, count in this record's times, but not in its values.", "The remaining notes are on the crystal's structure and ground state.", "The magnetic order is undecided, since the lowest states are too close to rank with confidence.", "The gap depends on the order: in r²SCAN+U and on the same k-points, another state, with opposed spins and no net moment, has a gap that is 0.14 eV wider."]}, "run_times": {"this_property": ["r²SCAN+U finite-difference Γ-point phonons with their ground state (22 atoms, 96 k-points, spin-polarised): 4.4 min on 16 vCPUs (AMD EPYC).", "r²SCAN+U single point with Berry-phase polarisation, 17 runs (22 atoms, 175 k-points, spin-polarised): 14 to 53 s each on 16 vCPUs, summing to 10 min.", "HSE06 single point (22 atoms, 36 k-points, spin-polarised): 41 s on 16 vCPUs (AMD EPYC).", "HSE06 DFPT permittivity and Born charges with their ground state (22 atoms, 36 k-points, further k-points of its own for the field's response, spin-polarised): 5.4 min on 32 vCPUs (AMD EPYC).", "PBEsol+U single point, 2 runs (22 atoms, spin-polarised): 16 s (36 k-points) and 28 s (175 k-points) on 4 vCPUs (AMD EPYC).", "PBEsol+U single point (22 atoms, 288 k-points, spin-polarised): 14 s on 16 vCPUs (AMD EPYC).", "PBEsol+U relaxation (22 atoms, 80 k-points, spin-polarised, 5 steps): 12 s on 16 vCPUs (AMD EPYC).", "PBEsol+U single point with band energies, 3 runs (22 atoms, 175 k-points, spin-polarised): from 11 s (bands at 14 k-points) to 19 s (bands at 64 k-points) on 16 vCPUs, summing to 43 s.", "PBEsol+U DFPT Γ-point phonons, permittivity and Born charges with their ground state (22 atoms, 96 k-points, 175-point k-mesh for the density and further k-points of its own for the field's response, spin-polarised): 3.5 min on 16 vCPUs (AMD EPYC).", "Together these used 8.2 vCPU-hours."]}}